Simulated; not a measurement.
{"formula": "Ag5Te3", "space_group": "I4/mcm", "property": "Bader charges", "method": {"name": "r²SCAN+rVV10, with Bader's analysis of the density", "program": "our DFT code", "known_error": "In our tests on over 100 crystals, our DFT code's and VASP's mean charges of an element differed by 0.01 e in the median, and by about 0.3 e at most, in perchlorates, where our DFT code's match a calculation with all the electrons."}, "notes": ["Sites are numbered by element in the order of the structure's list, and are given only where an element's atoms differ by 0.05 e or more.", "A Bader charge is not an oxidation state: in a salt it's usually smaller, and in an alloy it also counts how the atoms share the space.", "Our own script averages the atoms' charges, and gives any maximum of the density on a bond between two like atoms of a non-metal or metalloid to those atoms.", "Electrons between the atoms, as in an electride, count as an atom's unless the density has a maximum there.", "The values leave out spin–orbit coupling."], "values": {"mean_charges_e": {"Ag": 0.13, "Te": -0.22}, "charges_of_unlike_sites_e": {"Te1": -0.3, "Te2": -0.17}, "mean_basin_volumes_Å3": {"Ag": 20.5, "Te": 30.8}}, "structure": {"cell": {"a": 10.612, "c": 6.923}, "sites": [["Ag", "4d", 0, 0.5, 0], ["Ag", "16j", 0.2738, 0, 0.25], ["Te", "4a", 0, 0, 0.25], ["Te", "8h", 0.1944, 0.6944, 0]], "relaxed_in": "r²SCAN+rVV10", "starting_structure": "a calculated one from the Alexandria database"}, "ground_state": {"method": "r²SCAN+rVV10", "program": "our DFT code", "energy_above_hull_meV_per_atom": 64, "magnetic_order": "none"}, "run_times": {"this_property": ["Our DFT code, r²SCAN+rVV10 single point with Bader charges (16 atoms, 256 k-points): 36 s on 16 vCPUs (Intel Xeon)."]}}